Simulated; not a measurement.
{"formula": "MnTiO3", "space_group": "R-3", "property": "dielectric response", "method": {"name": "PBEsol+U (U = 3.9 eV on Mn) perturbation theory, at 0 K, in its magnetic order", "program": "dft", "known_error": "In our tests of PBEsol on magnetic insulators, nearly all with a U, the electronic permittivity was typically 17% above the measured one (17 crystals, whose mean errors ran from 5 to 40%), and the static one typically 15% off, mostly too high, and at worst by about 43% (19, many measured at room temperature)."}, "notes": ["The indices and the reflectance, at normal incidence, hold well below the gap and above the vibrations, and the polarisability is by Clausius and Mossotti's relation. A single permittivity is a mean over directions, and the single index and the reflectance follow from the mean electronic permittivity. The principal indices are listed lowest first, and the birefringence is their spread.", "Tensors have x along a and y in the plane of a and b, and a Born tensor is that of the atom at its site's listed position, with a row for each direction of the field.", "The listed frequencies are harmonic, at Γ and transverse, with each degenerate set given once. Stability away from Γ wasn't calculated.", "The remaining notes are on the crystal's structure and ground state.", "In our tests on oxides of divalent Mn or Ni, the gap in r²SCAN with a U was mostly too narrow, by up to 1.8 eV.", "r²SCAN+U can choose the wrong magnetic order, or give one to a crystal that really has none."], "values": {"static_permittivity": 23.2, "electronic_permittivity": 5.94, "ionic_permittivity": 17.3, "refractive_index": 2.44, "principal_refractive_indices": [2.298, 2.504, 2.504], "birefringence": 0.206, "reflectance_below_the_gap": 0.175, "electronic_polarisability_Å3_per_formula_unit": 8.05, "static_permittivity_tensor": [[26.1, 0, 0], [0, 26.1, 0], [0, 0, 17.4]], "electronic_permittivity_tensor": [[6.27, 0, 0], [0, 6.27, 0], [0, 0, 5.28]], "born_charges_e": [{"site": "Mn", "mean": 2.67, "tensor": [[2.55, 0.03, 0], [-0.03, 2.55, 0], [0, 0, 2.9]]}, {"site": "Ti", "mean": 4.98, "tensor": [[5.77, 0.05, 0], [-0.05, 5.77, 0], [0, 0, 3.4]]}, {"site": "O", "mean": -2.55, "tensor": [[-3.48, -0.64, 0.68], [-0.59, -2.07, -0.35], [0.57, -0.38, -2.1]]}], "infrared_active_frequencies_cm-1": [203, 215, 276, 362, 394, 477, 503, 668], "permittivity_that_each_adds": [2.01, 3.02, 6.77, 0.0, 2.37, 0.87, 2.1, 0.13], "other_optical_frequencies_cm-1": [160, 193, 231, 254, 320, 340, 457, 458, 590, 669], "highest_polar_longitudinal_frequency_cm-1": 730}, "measured": ["The measured highest Raman-active phonon that isn't an LO mode is 684 cm⁻¹, at room temperature, by Raman spectroscopy, on a polycrystal (Maurya and Singh, arXiv:1901.06843, 2019).", "The measured refractive index is 2.48, for light of 589 nm polarised in the basal plane (quoted by Fleischer et al., U.S. Geological Survey Bulletin 1627, 1984).", "A measured frequency includes anharmonicity, which a harmonic one leaves out, and a mode that the measurement doesn't see can lie higher.", "An index that is measured with visible or near-infrared light lies above its long-wavelength limit, and the more so the nearer the light is to the gap.", "Measured: highest zone-centre phonon 684 cm⁻¹ (ilmenite, ceramic, 300 K, Raman spectroscopy).", "Measured: refractive index 2.481 (pyrophanite, at 589 nm, in the basal plane).", "Measured: refractive index 2.48 (pyrophanite, at 589 nm, in the basal plane).", "Measured: size of the birefringence 0.27 (pyrophanite, at 589 nm).", "Measured: static permittivity 20.4 (ceramic, at microwave frequency).", "Measured: static permittivity 20.4 (ceramic, microwave frequency)."], "structure": {"cell": {"a": 5.143, "c": 14.29}, "sites": [["Mn", "6c", 0, 0, 0.1408], ["Ti", "6c", 0, 0, 0.3525], ["O", "18f", 0.015, 0.3775, 0.9227]], "relaxed_in": "r²SCAN+U (U = 1.7 eV on Mn and 1.4 eV on Ti)", "starting_structure": "a measured one from the Crystallography Open Database"}, "ground_state": {"method": "r²SCAN+U", "program": "dft", "energy_above_hull_meV_per_atom": 0, "magnetic_order": "antiferromagnetic"}, "notes_on_the_results": {"notes": ["Perturbation theory here doesn't take r²SCAN+U with spin, so the crystal was relaxed again in PBEsol+U, with a U of 3.9 eV on Mn. These results are for that crystal, and the structure that is given is the one from which it began. The new cell is 0.7% smaller, and its gap on the k-mesh is 2.59 eV.", "Of the 17.3 that the ions add to the mean permittivity, 6.77 comes from the vibration at 276 cm⁻¹ (kinetic energy 72% O and 23% Ti), 3.02 from that at 215 cm⁻¹ (54% Mn and 42% O) and 2.37 from that at 394 cm⁻¹ (92% O). The lowest vibration that adds 0.1 or more is at 203 cm⁻¹ (57% Mn, 24% Ti and 19% O), and adds 2.01. The polar vibrations' mean frequency, weighted by what each adds and taken over inverse squares, is 274 cm⁻¹.", "The lowest optical vibration's kinetic energy is 89% Mn, and the highest one's 99% O.", "The structure's symmetry forbids piezoelectricity."]}, "run_times": {"this_property": ["PBEsol+U single point, 2 runs (10 atoms, spin-polarised): 16 s (98 k-points) and 19 s (432 k-points) on 4 vCPUs.", "PBEsol+U relaxation (10 atoms, 98 k-points, spin-polarised, 6 steps): 22 s on 4 vCPUs (AMD EPYC).", "PBEsol+U single point with band energies (10 atoms, 432 k-points, bands at 92 k-points, spin-polarised): 9 s on 16 vCPUs (AMD EPYC).", "PBEsol+U single point with band energies, 2 runs (10 atoms, 432 k-points, spin-polarised): 20 s (bands at 37 k-points) and 25 s (bands at 52 k-points) on 4 vCPUs (AMD EPYC).", "PBEsol+U DFPT Γ-point phonons, permittivity and Born charges with their ground state (10 atoms, 162 k-points, spin-polarised): 2.2 min on 16 vCPUs (AMD EPYC).", "Together these used 45 vCPU-minutes."]}}